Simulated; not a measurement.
{"film": "amorphous In–Zn oxide (In:Zn = 5:1)", "defect": "none", "method": "Plane-wave PAW DFT in VASP 6.6.1, with the potentials In_d, Ga_d_GW, Zn, O and H, at 450 eV, in a periodic amorphous cell of about 72 metal atoms, made self-consistent at the one k-point (¼, ¼, ¼). Each run begins with a rough one in PBEsol, which in a charged cell gives a BRMIX warning, as it starts from neutral atoms. Every run is a single point at a structure that r²SCAN relaxed in our DFT code, in a cell that a learned potential had quenched. r²SCAN and LAK are meta-GGAs, and HSE06 is a screened hybrid. A quadrupole coupling, as NMR sees it, is C_Q = eQV_zz/h, where V_zz is the largest principal value in size of the electric field gradient at the nucleus, with the atoms at rest and no spin. η is that tensor's asymmetry, from 0 to 1, and near 1 the sign of C_Q means little. Q is 2.85783 for ²H, −25.58 for ¹⁷O, 772 for ¹¹⁵In, 107 for ⁷¹Ga and 122 for ⁶⁷Zn, in mb (Pyykkö, Mol. Phys. 116, 1328, 2018), the last good to 8%. The cores are frozen, so their polarisation is left out. Semicore r²SCAN frees the s and p shells under the metals' d shells, with their _sv_GW potentials at 520 eV. In, Ga and Zn count as bonded to O within 2.65, 2.35 and 2.5 Å, and to H within 2.45, 2.2 and 2.25, and H to O within 1.3.", "film's_making": "The film is modelled by 7 cubic, periodic and stoichiometric cells of 174 atoms, with no surface and no hydrogen of their own. A learned potential cooled each from a melt, at 30 K/ps from 1,900 to 700 K, at no pressure. Most compositions were cooled more slowly, but those like this one then tend to crystallise. 1 more of this film's cells was dropped for beginning to crystallise. r²SCAN relaxed the cells to zero pressure, though a cube keeps a shear stress of about 1 GPa, and aged them: it put a vacancy (neutral, and +2) or a proton at each O, or a hydride beside each metal atom, relaxed, undid that and relaxed again, and kept any form that was over 0.04 eV lower with no O–O or metal–metal bond. A wider search can still find lower ones. A sputtered or ALD film isn't made so, and its structure may differ.", "known_errors": "Against PySCF's r²SCAN with all electrons in 11 small molecules, the gradients at In, Ga and Zn were on average 10 to 12% too small with the usual potentials, and 2 to 4% with semicore ones, which free the next s and p shells. With either they were about 4% too small at O, and 3% too large at H. In four cells of amorphous InGaZnO₄, semicore potentials raised In's by 10%, Ga's by 9% and Zn's by 4%. No value here is corrected for that. In five defects' cells with the usual potentials, a cutoff of 600 eV or four k-points moved an element's in r²SCAN by under 1% on average. No larger cell was tried, and no second code has repeated a film.", "lab_check": "Against seven measured couplings of Zn, Ga and O in crystalline oxides and hydroxides, r²SCAN's median miss was 20%, which misses our bar of 15%, LAK's 20% and HSE06's 18%. r²SCAN's were 20 to 26% too small at three Ga, 43% at the one Zn, and up to 17% too large at three O. With semicore potentials, which we tried afterwards, its median miss was 18%. We found none at In or H, or in a film.", "series": "Quadrupole couplings: perfect cells of amorphous In–Zn oxide (In:Zn = 5:1)", "cell": {"name": "cell 6", "atoms": "In60 Zn12 O102", "side_Å": 13.24, "film's_density_g/cm³": 6.63}, "¹¹⁵In": {"columns": "the atom (and its neighbours), its shortest and longest bonds in Å, C_Q in MHz in r²SCAN, LAK, HSE06 and semicore r²SCAN, and η in r²SCAN", "rows": ["0 (6 O) 2.12 2.30 122 121 129 142 0.82", "1 (6 O) 2.04 2.47 -222 -222 -233 -230 0.41", "2 (5 O) 2.09 2.21 156 154 164 173 0.99", "3 (5 O) 2.10 2.37 282 279 296 309 0.83", "4 (6 O) 2.17 2.30 170 168 178 176 0.72", "5 (5 O) 2.07 2.20 -141 -140 -150 -149 0.71", "6 (5 O) 2.10 2.15 216 213 231 245 0.65", "7 (5 O) 2.07 2.28 -125 -124 -132 -135 0.59", "8 (6 O) 2.09 2.50 -241 -240 -256 -276 0.60", "9 (5 O) 2.10 2.36 -206 -202 -220 -230 0.14", "10 (5 O) 2.07 2.32 -247 -244 -264 -270 0.69", "11 (6 O) 2.15 2.33 91 90 95 100 0.71", "12 (5 O) 2.00 2.21 327 323 346 367 0.88", "13 (6 O) 2.09 2.33 180 179 188 202 0.95", "14 (6 O) 2.07 2.29 248 -246 -263 277 0.99", "15 (6 O) 2.03 2.35 -248 -246 -265 -260 0.36", "16 (6 O) 2.13 2.42 235 233 246 252 0.16", "17 (5 O) 2.08 2.24 255 252 271 278 0.81", "18 (6 O) 2.08 2.29 -231 -229 -243 -237 0.48", "19 (6 O) 2.06 2.30 -143 -142 -150 -155 0.87", "20 (6 O) 2.10 2.29 -145 -146 -151 -156 0.67", "21 (5 O) 2.02 2.23 165 164 175 174 0.84", "22 (5 O) 2.09 2.22 241 238 253 275 0.25", "23 (6 O) 2.06 2.33 278 276 291 289 0.28", "24 (6 O) 2.08 2.53 332 330 349 359 0.43", "25 (6 O) 2.08 2.31 -291 -289 -307 -298 0.28", "26 (5 O) 2.09 2.25 249 246 261 262 0.34", "27 (5 O) 2.10 2.17 283 278 297 316 0.45", "28 (4 O) 2.03 2.11 205 204 216 225 0.25", "29 (6 O) 2.17 2.33 182 178 192 206 0.70", "30 (7 O) 2.10 2.53 -272 -272 -287 -293 0.30", "31 (5 O) 2.08 2.18 211 208 225 238 0.88", "32 (6 O) 2.11 2.28 178 177 186 206 0.73", "33 (5 O) 2.06 2.18 119 117 126 126 0.58", "34 (6 O) 2.05 2.28 186 184 196 205 0.73", "35 (5 O) 2.08 2.20 222 219 232 245 0.78", "36 (5 O) 2.07 2.28 -229 -226 -244 -251 0.67", "37 (5 O) 2.07 2.49 204 200 214 235 0.53", "38 (6 O) 2.11 2.29 -191 -191 -201 -196 0.30", "39 (5 O) 2.07 2.24 322 318 339 355 0.66", "40 (6 O) 2.03 2.52 -175 -176 -184 -181 0.42", "41 (5 O) 2.08 2.34 145 144 152 164 0.33", "42 (5 O) 2.06 2.21 -208 -206 -221 -227 0.58", "43 (5 O) 2.10 2.21 132 131 140 150 0.68", "44 (6 O) 2.09 2.38 291 289 305 307 0.69", "45 (5 O) 2.09 2.22 130 129 138 155 0.86", "46 (5 O) 2.04 2.18 -226 -224 -242 -237 0.60", "47 (6 O) 2.09 2.45 243 241 252 252 0.71", "48 (6 O) 2.05 2.39 -156 -154 -162 -175 0.11", "49 (5 O) 2.03 2.26 150 150 159 154 0.44", "50 (6 O) 2.10 2.29 102 -102 109 120 0.99", "51 (5 O) 2.05 2.30 -247 -245 -259 -258 0.54", "52 (5 O) 2.08 2.21 216 214 227 246 0.67", "53 (6 O) 2.17 2.28 132 129 139 149 0.77", "54 (6 O) 2.04 2.42 -293 -291 -309 -312 0.83", "55 (6 O) 2.10 2.37 173 172 181 188 0.55", "56 (6 O) 2.07 2.51 -233 -231 -246 -244 0.67", "57 (5 O) 2.11 2.23 -154 -153 -162 -161 0.88", "58 (6 O) 2.08 2.33 -185 -183 -194 -204 0.82", "59 (5 O) 2.06 2.21 333 331 352 373 0.77"], "mean_size_of_C_Q_MHz": {"all": {"r²SCAN": 209, "LAK": 207, "HSE06": 220, "semicore r²SCAN": 227}, "the 29 with 5 O": {"r²SCAN": 212, "LAK": 209, "HSE06": 224, "semicore r²SCAN": 233}, "the 29 with 6 O": {"r²SCAN": 203, "LAK": 202, "HSE06": 214, "semicore r²SCAN": 219}}}, "⁶⁷Zn": {"columns": "the atom (and its neighbours), its shortest and longest bonds in Å, C_Q in MHz in r²SCAN, LAK, HSE06 and semicore r²SCAN, and η in r²SCAN", "rows": ["60 (4 O) 1.91 2.05 23.7 24.2 24.0 25.4 0.82", "61 (4 O) 1.91 2.01 18.6 19.0 19.0 18.8 0.33", "62 (4 O) 1.87 2.20 39.0 39.8 39.7 39.1 0.07", "63 (5 O) 1.98 2.36 -24.4 -25.0 -25.1 -25.0 0.88", "64 (4 O) 1.92 2.06 -22.1 -22.5 -23.0 -23.5 0.31", "65 (4 O) 1.92 2.07 -22.7 -23.2 -23.6 -23.5 0.57", "66 (4 O) 1.94 2.06 11.7 11.9 12.1 11.9 0.18", "67 (4 O) 1.94 2.05 -20.8 -21.1 -21.6 -21.8 0.44", "68 (4 O) 1.89 2.09 -18.3 -18.6 -19.2 -18.9 0.72", "69 (4 O) 1.90 2.11 22.7 23.0 23.1 23.5 0.71", "70 (4 O) 1.91 2.15 21.3 21.8 21.8 21.8 0.48", "71 (5 O) 1.96 2.15 10.1 10.4 10.1 10.6 0.93"], "mean_size_of_C_Q_MHz": {"all": {"r²SCAN": 21.3, "LAK": 21.7, "HSE06": 21.9, "semicore r²SCAN": 22.0}, "the 10 with 4 O": {"r²SCAN": 22.1, "LAK": 22.5, "HSE06": 22.7, "semicore r²SCAN": 22.8}}}, "¹⁷O": {"columns": "the atom (and its neighbours), its shortest and longest bonds in Å, C_Q in MHz in r²SCAN, LAK, HSE06 and semicore r²SCAN, and η in r²SCAN", "rows": ["72 (In4) 2.16 2.29 3.17 2.91 3.40 3.16 0.95", "73 (In3Zn) 2.11 2.23 3.03 2.79 3.18 3.01 0.53", "74 (In3Zn) 2.04 2.28 -3.08 -2.89 -3.23 -3.07 0.85", "75 (In4) 2.07 2.31 -2.17 -1.98 -2.37 -2.15 0.74", "76 (In4) 2.10 2.49 -3.11 -2.93 -3.27 -3.09 0.76", "77 (In3Zn) 1.97 2.36 4.19 3.95 4.43 4.19 0.61", "78 (In3) 2.07 2.10 4.77 4.34 5.09 4.76 0.30", "79 (In4) 2.15 2.25 -1.65 -1.56 -1.73 -1.66 0.83", "80 (In2Zn) 1.92 2.21 2.03 1.91 2.10 2.03 0.70", "81 (In4) 2.15 2.26 2.36 2.23 2.43 2.35 0.54", "82 (In4) 2.09 2.51 -3.16 -3.05 -3.26 -3.13 0.33", "83 (In3Zn) 1.91 2.23 0.72 0.71 0.81 0.73 0.90", "84 (In3Zn) 2.01 2.28 -1.79 -1.57 -1.97 -1.76 0.65", "85 (In2Zn2) 1.91 2.22 -2.28 -2.18 -2.34 -2.27 0.84", "86 (In3Zn) 1.92 2.20 2.12 2.03 2.17 2.11 0.40", "87 (In4) 2.08 2.47 -3.34 -3.09 -3.54 -3.32 0.51", "88 (In4) 2.10 2.39 -4.27 -4.10 -4.46 -4.24 0.26", "89 (In3Zn) 2.02 2.29 3.54 3.36 3.70 3.52 0.01", "90 (In3Zn) 2.06 2.27 -0.87 -0.83 -0.83 -0.84 0.66", "91 (In3Zn) 2.09 2.21 -1.77 -1.67 -1.90 -1.76 0.67", "92 (In4) 2.10 2.31 -2.08 -1.95 -2.17 -2.07 0.75", "93 (In3) 2.07 2.20 2.30 2.10 2.40 2.30 0.64", "94 (In3) 2.08 2.15 2.67 2.43 2.88 2.68 0.91", "95 (In2Zn) 1.93 2.10 5.38 5.02 5.63 5.37 0.33", "96 (In4) 2.10 2.35 1.54 1.49 1.59 1.54 0.72", "97 (In3) 2.10 2.12 4.86 4.44 5.16 4.85 0.61", "98 (In3Zn) 2.14 2.25 2.24 2.10 2.32 2.21 0.76", "99 (In3) 2.08 2.14 5.63 5.15 5.95 5.62 0.29", "100 (In2Zn) 1.90 2.22 4.56 4.24 4.80 4.56 0.64", "101 (In3) 2.13 2.17 3.07 2.88 3.24 3.06 0.42", "102 (In3Zn) 2.11 2.19 1.39 1.22 1.56 1.40 0.79", "103 (In3Zn) 2.00 2.33 3.80 3.50 4.04 3.79 0.38", "104 (In4) 2.17 2.43 2.79 2.61 2.94 2.79 0.78", "105 (In3) 2.08 2.12 4.07 3.66 4.38 4.06 0.61", "106 (In3Zn) 2.05 2.28 2.48 2.37 2.64 2.48 0.55", "107 (In3Zn) 2.15 2.22 0.97 0.98 1.04 0.97 0.82", "108 (In3) 2.12 2.22 -1.92 -1.82 -2.00 -1.92 0.88", "109 (In4) 2.14 2.21 2.27 2.05 2.47 2.28 0.60", "110 (In4) 2.13 2.33 1.97 1.81 2.10 1.97 0.41", "111 (In4) 2.10 2.28 3.86 3.65 4.07 3.86 0.24", "112 (In3) 2.10 2.13 4.28 4.01 4.51 4.27 0.67", "113 (In3) 2.07 2.11 5.97 5.55 6.27 5.96 0.39", "114 (In3Zn) 1.91 2.26 -1.83 -1.83 -1.89 -1.82 0.39", "115 (In4) 2.18 2.30 1.80 1.69 1.87 1.77 0.40", "116 (In3) 2.00 2.12 3.66 3.29 3.94 3.65 0.54", "117 (In4) 2.14 2.30 1.37 1.26 1.50 1.35 0.81", "118 (In3) 2.05 2.18 1.89 1.78 1.97 1.88 0.78", "119 (In4) 2.18 2.31 1.79 1.63 1.96 1.80 0.65", "120 (In3) 2.06 2.13 3.83 3.54 4.08 3.84 0.17", "121 (In3) 2.04 2.28 4.94 4.56 5.25 4.92 0.43", "122 (In4) 2.12 2.25 -1.29 -1.30 1.35 -1.28 0.90", "123 (In3) 2.09 2.11 3.77 3.41 4.09 3.77 0.82", "124 (In4) 2.12 2.38 -2.09 -1.98 -2.21 -2.07 0.60", "125 (In4) 2.15 2.35 -1.84 -1.72 -1.96 -1.83 0.84", "126 (In4) 2.14 2.39 2.13 2.07 2.22 2.12 0.25", "127 (In4) 2.12 2.24 -2.15 -2.02 -2.28 -2.14 0.29", "128 (In4) 2.15 2.32 1.79 1.77 1.83 1.79 0.57", "129 (In4) 2.08 2.53 3.20 2.95 3.39 3.18 0.10", "130 (In2Zn2) 2.01 2.11 -2.88 -2.65 -3.12 -2.88 0.89", "131 (In4) 2.18 2.28 1.86 1.84 1.90 1.86 0.75", "132 (In3Zn) 1.99 2.37 -2.61 -2.44 -2.75 -2.57 0.53", "133 (In3Zn) 2.02 2.19 -1.61 -1.45 -1.80 -1.61 0.82", "134 (In2Zn2) 2.02 2.36 3.21 3.04 -3.38 3.18 0.96", "135 (In3) 2.07 2.08 5.61 5.22 5.88 5.61 0.27", "136 (In4) 2.17 2.30 3.45 3.15 3.71 3.45 0.61", "137 (In3) 2.05 2.07 5.11 4.67 5.44 5.10 0.29", "138 (In4) 2.10 2.46 4.00 3.75 4.22 3.98 0.59", "139 (In3Zn) 2.07 2.21 2.86 2.58 3.12 2.85 0.41", "140 (In4) 2.10 2.34 -2.13 -2.02 -2.23 -2.09 0.76", "141 (In3Zn) 2.06 2.23 2.50 2.37 2.57 2.49 0.43", "142 (In3) 2.06 2.08 2.35 2.04 2.62 2.35 0.76", "143 (In4) 2.11 2.33 2.45 2.29 2.55 2.42 0.33", "144 (InZn3) 1.94 2.10 1.45 1.40 1.51 1.45 0.77", "145 (In2Zn2) 1.98 2.53 2.42 2.21 2.58 2.42 0.72", "146 (In3Zn) 2.10 2.20 -1.20 -1.25 1.30 -1.20 0.97", "147 (In3) 2.11 2.14 4.75 4.32 5.10 4.76 0.20", "148 (In3Zn) 1.90 2.22 -2.37 -2.24 -2.46 -2.35 0.01", "149 (In4) 2.14 2.26 2.53 2.34 2.73 2.52 0.67", "150 (In4) 2.17 2.22 -1.51 -1.41 -1.62 -1.51 0.23", "151 (In2Zn) 1.92 2.09 4.67 4.20 4.99 4.67 0.22", "152 (In4) 2.08 2.50 3.47 3.18 3.71 3.48 0.76", "153 (In3) 2.05 2.15 4.27 3.90 4.59 4.27 0.58", "154 (InZn3) 1.97 2.29 -1.03 -0.99 -1.08 -1.04 0.43", "155 (In3) 2.09 2.13 5.57 5.21 5.87 5.56 0.15", "156 (In3) 2.09 2.13 3.52 3.27 3.72 3.50 0.64", "157 (In4) 2.10 2.42 3.64 3.43 3.82 3.63 0.75", "158 (InZn2) 1.87 2.03 4.11 3.85 4.30 4.11 0.09", "159 (In4) 2.18 2.38 -1.94 -1.78 -2.05 -1.95 0.79", "160 (In4) 2.18 2.28 -2.84 -2.74 -2.91 -2.82 0.40", "161 (In3Zn) 1.99 2.37 3.28 3.07 -3.42 3.26 0.95", "162 (In4) 2.04 2.30 2.68 2.47 2.81 2.64 0.80", "163 (In2Zn2) 1.89 2.45 3.31 3.05 3.46 3.29 0.11", "164 (In4) 2.05 2.28 2.02 1.88 2.14 1.99 0.25", "165 (In4) 2.14 2.27 0.91 0.95 0.86 0.89 0.76", "166 (In4) 2.10 2.29 1.92 1.81 1.99 1.90 0.79", "167 (InZn3) 1.96 2.03 2.84 2.69 2.92 2.81 0.69", "168 (In2Zn2) 2.05 2.18 -1.73 -1.48 -1.95 -1.72 0.12", "169 (In4) 2.06 2.42 3.36 3.16 3.58 3.36 0.53", "170 (In3) 2.07 2.15 4.10 3.68 4.44 4.09 0.84", "171 (In3Zn) 1.94 2.52 1.98 1.74 2.17 1.98 0.53", "172 (In4) 2.12 2.39 2.08 1.91 2.20 2.06 0.53", "173 (In4) 2.10 2.33 3.32 3.13 3.47 3.31 0.26"], "mean_size_of_C_Q_MHz": {"all": {"r²SCAN": 2.85, "LAK": 2.65, "HSE06": 3.01, "semicore r²SCAN": 2.84}, "the 28 with 3 metals": {"r²SCAN": 4.06, "LAK": 3.73, "HSE06": 4.31, "semicore r²SCAN": 4.05}, "the 74 with 4 metals": {"r²SCAN": 2.39, "LAK": 2.24, "HSE06": 2.52, "semicore r²SCAN": 2.38}}}, "run_times": ["r²SCAN ground state, with core levels and field gradients, in VASP (174 atoms): 717 s on 16 vCPUs (AMD EPYC).", "LAK ground state, with core levels and field gradients, in VASP (174 atoms): 874 s on 16 vCPUs (Intel Xeon).", "HSE06 ground state, with core levels and field gradients, in VASP (174 atoms): 2,512 s on 16 vCPUs (Intel Xeon).", "semicore r²SCAN ground state, with core levels and field gradients, in VASP (174 atoms): 3,239 s on 16 vCPUs (AMD EPYC)."]}